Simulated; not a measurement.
{"formula": "Mo2SeS3", "space_group": "P3m1", "property": "point defect", "of": {"defect": "Ni on Mo's site", "site": ["Mo", "1b", "1/3", "2/3", 0.4899]}, "method": {"name": "r²SCAN+rVV10 supercell at one k-point, searched from several starting structures in PBEsol, corrected for its size, and set against HSE06's band edges", "program": "VASP 6.6.1, with our DFT code for the band edges and the permittivity, and pydefect 0.10.1 for the correction", "known_error": "Twenty-nine levels of Ti to Cu, nearly all in tetrahedral semiconductors, were 0.2 eV from measured ones on average, but both in gaps of over 3.5 eV were 0.8 too high; formation energies were 0.5 eV off for Schottky and Frenkel pairs, nearly all in halides, and a like calculation of neutral oxygen vacancies was 0.8 eV off."}, "notes": ["Charges from +2 to −4 were calculated, in a supercell of 54 atoms whose images lie 9.6 Å apart. There, at one mean-value k-point, away from Γ, VASP relaxed 35 defect structures with PBEsol, and then, with r²SCAN+rVV10, the best at each charge that the defect held. A relaxation stops, often at its first step in the second functional, once it is predicted to gain under 4 meV more in the first or 8 meV in the second, and that gain is counted. One that runs out of steps may have up to 50 meV left. The size correction (after Kumagai and Oba) uses a static permittivity of 6.1 to 15.4 by axis. Of two sites it is on the one that is lowest at a charge of −2, by 0.04 eV in PBEsol. Its other charges were started only there, and on another site its levels may differ."], "caution": "Some of these results are doubtful; see the notes after them.", "structure": {"cell": {"a": 3.205, "c": 12.595}, "sites": [["Mo", "1a", 0, 0, 0], ["Mo", "1b", "1/3", "2/3", 0.4899], ["Se", "1a", 0, 0, 0.6252], ["S", "1a", 0, 0, 0.3682], ["S", "1b", "1/3", "2/3", 0.1228], ["S", "1b", "1/3", "2/3", 0.8773]], "relaxed_in": "r²SCAN+rVV10", "starting_structure": "a calculated one from the Materials Project"}, "values": {"host_band_gap_eV": 1.17, "stable_charges": [1, 0, -1], "transition_levels": [{"charges": "+1/0", "above_valence_band_eV": 0.16, "below_conduction_band_eV": 1.01}, {"charges": "0/-1", "above_valence_band_eV": 0.72, "below_conduction_band_eV": 0.45}], "formation_energy_with_fermi_level_at_valence_band_top_eV": {"+2": 3.19, "+1": 2.68, "0": 2.84, "-1": 3.56, "-2": 4.74}, "formation_energy_with_fermi_level_in_mid_gap_eV": 2.84, "growth_for_these_energies": {"favours_the_defect": "most", "chemical_potentials_from_elements_at_0_K_eV": {"Ni": -0.57, "Mo": -1.8}, "in_equilibrium_with": ["the phases into which the crystal would decompose, in its place", "solid MoS₂ from the Materials Project", "solid NiSe₂ from the Materials Project"]}, "unpaired_electrons": {"+1": 1, "0": 2, "-1": 1}, "capture_of_a_carrier": {"charge_before": -1, "captures": "hole", "zero_phonon_line_eV": 0.72, "relaxation_energy_eV": 0.08, "mean_phonon_energy_meV": null, "huang_rhys_factor": null, "classical_barrier_to_nonradiative_capture_eV": null, "emission_peak_if_radiative_eV": 0.64, "emission_width_at_300_K_eV": 0.15}}, "ground_state": {"method": "r²SCAN+rVV10", "program": "our DFT code", "energy_above_hull_meV_per_atom": 7, "magnetic_order": "none"}, "notes_on_the_results": {"notes": ["Aligned by the mean electrostatic potential, HSE06's valence-band top lies 0.26 eV below r²SCAN+rVV10's, and its conduction-band bottom 0.08 eV above r²SCAN+rVV10's, whose gap is 0.83 eV with the supercell's settings. Unless it is said below, a deep level stays put while those edges move, so its depth changes by that edge's shift.", "At a charge of −1, with one unpaired electron and 63% of the atoms' spin on two Mo, it has 3 S at 2.19 to 2.34 Å and 2 Se at 2.34 Å, where Mo had 3 S at 2.40 Å and 3 Se at 2.52 Å, and lies 0.6 Å off the site. At a charge of 0, with two unpaired electrons and 72% of the atoms' spin on four Mo, it has 3 S at 2.19 to 2.34 Å and 2 Se at 2.36 Å, where Mo had 3 S at 2.40 Å and 3 Se at 2.52 Å, and lies 0.6 Å off the site. At a charge of +1, with one unpaired electron and 73% of the atoms' spin on two Mo, it has 3 S at 2.20 to 2.36 Å and 2 Se at 2.38 Å, where Mo had 3 S at 2.40 Å and 3 Se at 2.52 Å, and lies 0.5 Å off the site.", "At a charge of +2 it or the atoms near it can rearrange, but the best such structure that was found misses being stable by 0.51 eV where it comes nearest: it has 3 S at 2.27 to 2.32 Å and 3 Se at 2.42 to 2.45 Å, where Mo had 3 S at 2.40 Å and 3 Se at 2.52 Å.", "These energies put the crystal 7 meV per atom above its competing phases of other formulas, which is within the functional's error, so it is taken as level with them, which narrows the chemical potentials' range or fixes them.", "At a charge of −1 the defect can capture a hole from the valence-band top, which frees 0.72 eV. The atoms then move, by 1.5 amu^½ Å in mass-weighted distance, and give 0.08 eV to phonons, so the emission peaks at 0.64 eV. They relax too little within the cell for the phonons' energy to be told from noise, but by a classical estimate the band is 0.15 eV wide at half its height at 300 K. As it came, that energy is 24 meV, for a Huang–Rhys factor of 3.3, which is only for information. The two states' parabolas cross 1.3 eV up, which is the classical barrier to capture without light. Any error in HSE06's gap passes into these energies. This isn't the light of a transition within Ni's own d or f shells, which wasn't calculated. With so little relaxation the barrier can't be told from noise either. In our tests in GaN, this method's emission peaks were 0.15 to 0.9 eV too low.", "Where Ni has a partly filled d or f shell, its levels are less sure, since r²SCAN misplaces such a shell. Not every starting structure settled in the search for a distortion that traps a hole at a charge of −2, so a lower state at a charge of −1 may have been missed.", "The level (+1/0) lies inside r²SCAN's own valence band, and would leave the gap if it moved with that edge to HSE06's. Only the nearest neighbours are listed, so longer bonds may be left out.", "The remaining notes are on the crystal's structure and ground state.", "An estimate puts this formula's other structure higher. It rests on a stored DFT result in our DFT code's r²SCAN, shifted by a fit to the scale of our DFT code's r²SCAN+rVV10. Only the shift depends on a structure that a learned potential relaxed.", "At its size, the gap in r²SCAN+rVV10 is typically 20 to 40% too narrow, by our tests, and can be under half the real one."]}, "run_times": {"this_property": ["Our DFT code, r²SCAN single point, 2 runs (6 atoms): 5 s (98 k-points) and 9 s (432 k-points) on 4 vCPUs (Intel Xeon).", "Our DFT code, r²SCAN single point with band energies, 3 runs (6 atoms, 225 k-points): from 6 s (bands at 4 k-points) to 17 s (bands at 179 k-points) on 4 vCPUs, summing to 31 s.", "Our DFT code, HSE06 single point with band energies (6 atoms, 225 k-points, bands at 2 k-points): 55 s on 16 vCPUs (AMD EPYC).", "Our DFT code, HSE06 single point (6 atoms, 225 k-points): 40 s on 16 vCPUs (AMD EPYC).", "Our DFT code, r²SCAN DFPT Γ-point phonons, permittivity and Born charges with their ground state (6 atoms, 225 k-points, 225-point k-mesh for the density and further k-points of its own for the field's response): 19 s on 16 vCPUs (AMD EPYC).", "pydefect, finite-size charge corrections, 41 runs: 2 to 3 s each on 4 vCPUs, summing to 97 s.", "Its runs, timed or not, include those on the perfect crystal, and any on an element, but not those behind its hull of competing phases."]}}